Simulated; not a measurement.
{"formula": "LaRu2", "space_group": "P6_3/mmc", "property": "electric field gradients and quadrupole couplings", "method": {"name": "r²SCAN", "program": "dft", "known_error": "In our tests on 74 crystals, 83 quadrupole couplings of various elements lay typically 10% from the measured ones, and within 25% four times in five, though small ones can be far off."}, "notes": ["The gradients are for atoms at rest. Vzz is the tensor's principal value of largest size. A coupling is the size of eQVzz/h, for the isotope's tabulated quadrupole moment Q (Stone, IAEA, INDC(NDS)-0833, 2021). A site's number counts its element's sites in the structure's order."], "caution": "Some of these results are doubtful; see the notes after them.", "values": {"sites": {"La": {"Vzz_1e21_V_per_m2": -2.01, "asymmetry": 0.0, "Vzz_axis": "along c (towards a neighbouring La)", "isotope": "139La", "quadrupole_coupling_size_MHz": 9.99, "highest_NQR_line_MHz": 2.14}, "Ru1": {"Vzz_1e21_V_per_m2": -5.81, "asymmetry": 0.0, "isotope": "101Ru", "quadrupole_coupling_size_MHz": 64.6, "highest_NQR_line_MHz": 19.4}, "Ru2": {"Vzz_1e21_V_per_m2": 2.73, "asymmetry": 0.14, "isotope": "101Ru", "quadrupole_coupling_size_MHz": 30.4, "highest_NQR_line_MHz": 9.08}}}, "structure": {"cell": {"a": 5.304, "c": 9.275}, "sites": [["La", "4f", "1/3", "2/3", 0.0695], ["Ru", "2a", 0, 0, 0], ["Ru", "6h", 0.8313, 0.6626, 0.25]], "relaxed_in": "r²SCAN", "starting_structure": "a calculated one from the Open Quantum Materials Database"}, "ground_state": {"method": "r²SCAN", "program": "dft", "energy_above_hull_meV_per_atom": 38, "magnetic_order": "none"}, "notes_on_the_results": {"notes": ["At Ru1 and Ru2, a coarser mesh of k-points may change the gradient by up to a quarter, or by 0.04 × 10²¹ V/m² where it is small."]}, "run_times": {"this_property": ["r²SCAN single point with electric field gradients (12 atoms, 1,008 k-points): 16 s on 16 vCPUs (Intel Xeon).", "r²SCAN single point with electric field gradients (12 atoms, 600 k-points): 48 s on 4 vCPUs (Intel Xeon).", "Together these used 7.5 vCPU-minutes."]}}